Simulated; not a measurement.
{"molecule": "MoOCl(NH2)", "what": "How amidochlorooxomolybdenum ionises, takes up an electron and breaks into ions, in the gas", "formula": "H2ClMoNO", "ligands": {"NH2": "amido"}, "about": "Each species is calculated as one molecule in vacuum, in its lowest form found. Molecules are chosen to fill series, and some have never been made.", "series": ["The ions of MoOClX, in the gas", "The ions of MoOₙCl(NH2), in the gas", "Ions by the loss of O from MoOClX, in the gas", "Ions by the loss of Cl from MoOClX, in the gas", "Ions by the loss of Cl from MoOₙCl(NH2), in the gas", "Ions by the loss of X from MoOClX, in the gas", "Ions by the loss of NH2 from MoOₙCl(NH2), in the gas"], "method": {"program": "PySCF 2.15.1, with density fitting. Our own code converges most of its orbitals, by direct minimisation, moves the atoms, and does some of its sums in a faster order.", "structures": "Relaxed in ωB97X-D3(BJ) and def2-TZVP (def2-SVP on C and H past 12 atoms), with core potentials beyond Kr, and with diffuse s and p functions for an anion. Differences of its forces gave the harmonic vibrations. Hirshfeld's charges and spins rest on spherical, spin-restricted Hartree–Fock atoms in their ground configurations, with fractional fillings.", "search": "A neutral's shapes, conformers and spins were searched with the learned potential OrbMol-v2, and then with DFT. Each ion was relaxed in its likely spins, first in def2-SVP, from the neutral's structure, from forms that the potential proposed and, with up to 8 atoms, from stretched and bent ones. It's the lowest form that any start reached, even if its bonds changed. Other isomers weren't searched for, and may lie lower.", "energies": "Differences of single points on those structures, with all electrons and scalar relativity (X2C), in x2c-TZVPPall with diffuse s, p and d functions (on H, x2c-TZVPall with a diffuse s). Each electronic state is the lowest found in ωB97X-D3(BJ), and the other methods start from it. Open shells are unrestricted, and so is a singlet where that was found to lower it. The main method is ωB97M-V, whose VV10 term is added after convergence, and B2GP-PLYP is a double hybrid. Each species has the spin that is lowest in ωB97M-V, unless all three other functionals put another lower. PBE0, and r²SCAN more so, tend to spread a hole or an extra electron too widely, which makes such ions too stable. An anion counts only if it holds its electron, in ωB97M-V and at its own structure, since the energy of one that doesn't depends on the basis.", "CCSD(T)": "On BHandHLYP's determinant of the same state, in x2c-QZVPPall with diffuse s to f functions (on H, x2c-TZVPPall with diffuse s and p). The empty orbitals are cut to the natural ones with fillings over about 10⁻⁴, and MP2 adds the rest. The valence is correlated, with the outer core of groups 1 to 12 and the filled d shell of groups 13 and 14. It isn't extrapolated to a complete basis.", "shared_terms": "Every method's value includes the same spin–orbit shift, from two-component X2C with Boettger's screening, in a split-valence basis, with 30% exact and 70% non-collinear Slater exchange, whose spin part is scaled where a transition metal's spin would otherwise change. In tests that scaling itself lowered a state by up to 0.14 eV (2% of an ionisation energy), and which states had it isn't recorded. The shift can also miss much of a degenerate level's lowering, which matters most in small radicals of heavy metals. Adiabatic values and thresholds are for 0 K, with the same unscaled zero-point energies. Vertical ones have none. An affinity is positive where the anion lies below the neutral.", "neutrals_whose_search_was_refined_in_PBE0-D3(BJ)_in_dft": ["MoOCl", "NH2"]}, "checks_against_measurements": ["On 24 measured vertical ionisation energies of transition metals' compounds (d⁰ and d¹⁰ halides and oxides, metallocenes and two carbonyls), ωB97M-V is off by a mean of 0.22 eV (2.3%), which passes the limit of 5% that was set beforehand, as do its trends. It had no case like this one, so this counts as unchecked.", "On 23 measured adiabatic ionisation energies of transition metals' compounds (small oxides, carbonyls, Cp compounds and three monofluorides), ωB97M-V is off by a mean of 0.22 eV (2.9%), which passes the limit of 5% that was set beforehand, as do its trends. It had no case like this one, so this counts as unchecked.", "On 36 measured adiabatic electron affinities of transition metals' compounds (mostly oxides and carbonyls, with only two halides), ωB97M-V is off by a mean of 0.20 eV (9.8%), which passes the limit of 12% that was set beforehand, as do its trends. It had no case like this one, so this counts as unchecked.", "On 14 measured vertical detachment energies (two thirds of them of metal halides' closed-shell anions), ωB97M-V is off by a mean of 0.13 eV (2.7%), but that is too few to judge. It gave no value for 1 more. Its mean signed error is -2.0%, and its largest is 0.22 eV. Its differences between related molecules are 17% off, and 5 of the 5 that are clearly not zero have the right sign. The other methods' mean errors are PBE0-D3(BJ) 11.1% on 14, r²SCAN-D4 15.0% on 14, B2GP-PLYP-D3(BJ) 5.4% on 14, CCSD(T) 1.2% on 14.", "On 16 measured thresholds of dissociative ionisation (of halomethanes, three hydrides and three carbonyls), ωB97M-V is off by a mean of 0.25 eV (2.1%), which passes the limit of 3% that was set beforehand, as do its trends. It had no case like this one, so this counts as unchecked.", "Vertical affinities and the other thresholds have no check of their own."], "check_of_the_search": "120 of these molecules, of up to 25 atoms, were drawn at random and calculated again from other starts, with twice the search. Of 63 main-group ones, 59 kept their ionisation energies and adiabatic affinity within 0.05 eV (about 0.5% of an ionisation energy), and in 1 a value changed by over 0.2 eV or only one search found the ion. Of 57 with a transition metal, 54 kept their ionisation energies and adiabatic affinity within 0.05 eV (about 0.5% of an ionisation energy), and in none a value changed by over 0.2 eV or only one search found the ion.", "check_in_a_second_code": "Psi4 1.11 repeated ωB97M-V's single points for 56 small molecules drawn at random, from its own first guess and with no search for the electronic state. Of 99 adiabatic ionisation energies and affinities, 88 agree within 0.02 eV (about 0.2% of an ionisation energy, or 1% of an affinity), and 9 differ by over 0.1 eV. In 8 of those Psi4's total energies are the higher, as they would be if it stopped in a higher state. The median difference is 0.3 meV. ", "doubts": ["Some of these results are doubtful; see the notes after them."], "ionisation": {"vertical_ionisation_energy": {"eV": {"ωB97M-V": 8.56, "PBE0-D3(BJ)": 8.45, "r²SCAN-D4": 8.19, "B2GP-PLYP-D3(BJ)": 8.52, "CCSD(T)": 8.31}, "agreement": "They agree on its sign, and span 0.37 eV (4% of ωB97M-V's).", "of_which_eV": {"spin–orbit": 0.0}}, "adiabatic_ionisation_energy": {"eV": {"ωB97M-V": 8.16, "PBE0-D3(BJ)": 8.06, "r²SCAN-D4": 7.86, "B2GP-PLYP-D3(BJ)": 7.9, "CCSD(T)": 7.98}, "agreement": "They agree on its sign, and span 0.30 eV (4% of ωB97M-V's).", "of_which_eV": {"zero-point": 0.05, "spin–orbit": 0.0}}, "the_ion's_relaxation_from_the_neutral's_structure_in_ωB97M-V_eV": -0.45, "the_orbital_that_is_emptied_in_ωB97M-V": {"percent_on": {"Mo 4d": 60, "N 2p": 20, "Cl 3p": 12}, "rms_radius_Å": 1.6, "without_that_electron_it_is_a": "doublet"}}, "attachment": {"vertical_electron_affinity": {"eV": {"ωB97M-V": 1.33, "PBE0-D3(BJ)": 1.15, "r²SCAN-D4": 1.1, "B2GP-PLYP-D3(BJ)": 1.23, "CCSD(T)": 1.32}, "agreement": "They agree on its sign, and span 0.23 eV (17% of ωB97M-V's).", "of_which_eV": {"spin–orbit": 0.0}}, "adiabatic_electron_affinity": {"eV": {"ωB97M-V": 1.57, "PBE0-D3(BJ)": 1.37, "r²SCAN-D4": 1.35, "B2GP-PLYP-D3(BJ)": 1.51, "CCSD(T)": 1.61}, "agreement": "They agree on its sign, and span 0.26 eV (17% of ωB97M-V's).", "of_which_eV": {"zero-point": 0.03, "spin–orbit": 0.01}}, "anion's_vertical_detachment_energy": {"eV": {"ωB97M-V": 1.66, "PBE0-D3(BJ)": 1.46, "r²SCAN-D4": 1.41, "B2GP-PLYP-D3(BJ)": 1.57, "CCSD(T)": 1.63}, "agreement": "They agree on its sign, and span 0.25 eV (15% of ωB97M-V's).", "of_which_eV": {"spin–orbit": 0.01}}, "the_ion's_relaxation_from_the_neutral's_structure_in_ωB97M-V_eV": -0.2, "the_extra_electron's_orbital_in_the_relaxed_anion_in_ωB97M-V": {"percent_on": {"Mo 4d": 68, "Mo 5s": 26}, "rms_radius_Å": 1.6, "without_that_electron_it_is_a": "triplet"}}, "breaking": {"a_threshold_is": "The least energy that an electron has to bring, for two parts at rest in their lowest forms. An ion can appear later than that, since no barrier or rate of breaking is calculated, and attachment happens only at the molecule's resonances, which aren't calculated either. A negative threshold means that the step gives out energy. To break a bond into neutrals or an ion pair, an electron usually has to excite the molecule first, which can take several eV more than the energy given. Only the breaks that are listed were calculated, and another, such as one within a ligand or the loss of H2 or HX, may need less.", "breaks": [{"parts": [{"species": "MoCl(NH2)", "name": "amidochloromolybdenum", "spins": {"MoCl(NH2)": "quintet", "MoCl(NH2)⁺": "quartet", "MoCl(NH2)⁻": "sextet"}, "in_ωB97M-V_eV": {"adiabatic ionisation energy": 7.67, "adiabatic electron affinity": 1.13}}, {"species": "O", "name": "oxygen atom", "spins": {"O": "triplet", "O⁺": "quartet", "O⁻": "doublet"}, "in_ωB97M-V_eV": {"adiabatic ionisation energy": 13.79, "adiabatic electron affinity": 1.47}}], "thresholds": [{"bond dissociation energy at 0 K": "MoOCl(NH2) → MoCl(NH2) + O", "eV": {"ωB97M-V": 6.42, "PBE0-D3(BJ)": 6.3, "r²SCAN-D4": 6.62, "B2GP-PLYP-D3(BJ)": 6.72, "CCSD(T)": 6.6}, "agreement": "They agree on its sign, and span 0.42 eV (7% of ωB97M-V's).", "of_which_eV": {"zero-point": -0.08, "spin–orbit": 0.0}}, {"dissociative ionisation": "e⁻ + MoOCl(NH2) → MoCl(NH2)⁺ + O + 2 e⁻", "eV": {"ωB97M-V": 14.09, "PBE0-D3(BJ)": 13.95, "r²SCAN-D4": 14.21, "B2GP-PLYP-D3(BJ)": 14.36, "CCSD(T)": 14.3}, "agreement": "They agree on its sign, and span 0.41 eV (3% of ωB97M-V's).", "of_which_eV": {"zero-point": -0.07, "spin–orbit": 0.0}, "dissociation_energy_of_MoOCl(NH2)⁺_into_these_in_ωB97M-V_eV": 5.93}, {"dissociative ionisation": "e⁻ + MoOCl(NH2) → MoCl(NH2) + O⁺ + 2 e⁻", "eV": {"ωB97M-V": 20.21, "PBE0-D3(BJ)": 20.13, "r²SCAN-D4": 20.31, "B2GP-PLYP-D3(BJ)": 20.37, "CCSD(T)": 20.1}, "agreement": "They agree on its sign, and span 0.27 eV (1% of ωB97M-V's).", "of_which_eV": {"zero-point": -0.08, "spin–orbit": 0.0}, "dissociation_energy_of_MoOCl(NH2)⁺_into_these_in_ωB97M-V_eV": 12.05}, {"dissociative attachment": "e⁻ + MoOCl(NH2) → MoCl(NH2)⁻ + O", "eV": {"ωB97M-V": 5.29, "PBE0-D3(BJ)": 5.16, "r²SCAN-D4": 5.52, "B2GP-PLYP-D3(BJ)": 5.6, "CCSD(T)": 5.4}, "agreement": "They agree on its sign, and span 0.44 eV (8% of ωB97M-V's).", "of_which_eV": {"zero-point": -0.14, "spin–orbit": 0.01}, "dissociation_energy_of_MoOCl(NH2)⁻_into_these_in_ωB97M-V_eV": 6.86}, {"dissociative attachment": "e⁻ + MoOCl(NH2) → MoCl(NH2) + O⁻", "eV": {"ωB97M-V": 4.95, "PBE0-D3(BJ)": 4.93, "r²SCAN-D4": 5.13, "B2GP-PLYP-D3(BJ)": 5.35, "CCSD(T)": 5.21}, "agreement": "They agree on its sign, and span 0.42 eV (8% of ωB97M-V's).", "of_which_eV": {"zero-point": -0.08, "spin–orbit": 0.0}, "dissociation_energy_of_MoOCl(NH2)⁻_into_these_in_ωB97M-V_eV": 6.52}, {"ion pair": "e⁻ + MoOCl(NH2) → MoCl(NH2)⁺ + O⁻ + e⁻", "eV": {"ωB97M-V": 12.62, "PBE0-D3(BJ)": 12.59, "r²SCAN-D4": 12.72, "B2GP-PLYP-D3(BJ)": 12.98, "CCSD(T)": 12.91}, "agreement": "They agree on its sign, and span 0.39 eV (3% of ωB97M-V's).", "of_which_eV": {"zero-point": -0.07, "spin–orbit": 0.0}}]}, {"parts": [{"species": "MoO(NH2)", "name": "amidooxomolybdenum", "spins": {"MoO(NH2)": "quartet", "MoO(NH2)⁺": "triplet", "MoO(NH2)⁻": "triplet"}, "in_ωB97M-V_eV": {"adiabatic ionisation energy": 7.54, "adiabatic electron affinity": 0.94}}, {"species": "Cl", "name": "chlorine atom", "spins": {"Cl": "doublet", "Cl⁺": "triplet", "Cl⁻": "singlet"}, "in_ωB97M-V_eV": {"adiabatic ionisation energy": 12.99, "adiabatic electron affinity": 3.59}}], "thresholds": [{"bond dissociation energy at 0 K": "MoOCl(NH2) → MoO(NH2) + Cl", "eV": {"ωB97M-V": 4.45, "PBE0-D3(BJ)": 4.4, "r²SCAN-D4": 4.45, "B2GP-PLYP-D3(BJ)": 4.46, "CCSD(T)": 4.38}, "agreement": "They agree on its sign, and span 0.08 eV (2% of ωB97M-V's).", "of_which_eV": {"zero-point": -0.04, "spin–orbit": -0.04}}, {"dissociative ionisation": "e⁻ + MoOCl(NH2) → MoO(NH2)⁺ + Cl + 2 e⁻", "eV": {"ωB97M-V": 11.99, "PBE0-D3(BJ)": 12.04, "r²SCAN-D4": 12.18, "B2GP-PLYP-D3(BJ)": 11.98, "CCSD(T)": 12.05}, "agreement": "They agree on its sign, and span 0.20 eV (2% of ωB97M-V's).", "of_which_eV": {"zero-point": -0.02, "spin–orbit": -0.04}, "dissociation_energy_of_MoOCl(NH2)⁺_into_these_in_ωB97M-V_eV": 3.83}, {"dissociative ionisation": "e⁻ + MoOCl(NH2) → MoO(NH2) + Cl⁺ + 2 e⁻", "eV": {"ωB97M-V": 17.44, "PBE0-D3(BJ)": 17.37, "r²SCAN-D4": 17.48, "B2GP-PLYP-D3(BJ)": 17.35, "CCSD(T)": 17.28}, "agreement": "They agree on its sign, and span 0.20 eV (1% of ωB97M-V's).", "of_which_eV": {"zero-point": -0.04, "spin–orbit": -0.01}, "dissociation_energy_of_MoOCl(NH2)⁺_into_these_in_ωB97M-V_eV": 9.28}, {"dissociative attachment": "e⁻ + MoOCl(NH2) → MoO(NH2)⁻ + Cl", "eV": {"ωB97M-V": 3.51, "PBE0-D3(BJ)": 3.69, "r²SCAN-D4": 3.8, "B2GP-PLYP-D3(BJ)": 3.64, "CCSD(T)": 3.43}, "agreement": "They agree on its sign, and span 0.37 eV (11% of ωB97M-V's).", "of_which_eV": {"zero-point": -0.08, "spin–orbit": -0.04}, "dissociation_energy_of_MoOCl(NH2)⁻_into_these_in_ωB97M-V_eV": 5.08}, {"dissociative attachment": "e⁻ + MoOCl(NH2) → MoO(NH2) + Cl⁻", "eV": {"ωB97M-V": 0.87, "PBE0-D3(BJ)": 0.88, "r²SCAN-D4": 0.88, "B2GP-PLYP-D3(BJ)": 0.95, "CCSD(T)": 0.86}, "agreement": "They agree on its sign, and span 0.09 eV (10% of ωB97M-V's).", "of_which_eV": {"zero-point": -0.04, "spin–orbit": 0.0}, "dissociation_energy_of_MoOCl(NH2)⁻_into_these_in_ωB97M-V_eV": 2.44}, {"ion pair": "e⁻ + MoOCl(NH2) → MoO(NH2)⁺ + Cl⁻ + e⁻", "eV": {"ωB97M-V": 8.41, "PBE0-D3(BJ)": 8.52, "r²SCAN-D4": 8.61, "B2GP-PLYP-D3(BJ)": 8.48, "CCSD(T)": 8.52}, "agreement": "They agree on its sign, and span 0.20 eV (2% of ωB97M-V's).", "of_which_eV": {"zero-point": -0.02, "spin–orbit": 0.0}}]}, {"parts": [{"species": "MoOCl", "name": "chlorooxomolybdenum", "spins": {"MoOCl": "quartet", "MoOCl⁺": "triplet", "MoOCl⁻": "triplet"}, "in_ωB97M-V_eV": {"adiabatic ionisation energy": 8.26, "adiabatic electron affinity": 1.53}}, {"species": "NH2", "name": "amino radical", "spins": {"NH2": "doublet", "NH2⁺": "triplet", "NH2⁻": "singlet"}, "in_ωB97M-V_eV": {"adiabatic ionisation energy": 11.11, "adiabatic electron affinity": 0.67}}], "thresholds": [{"bond dissociation energy at 0 K": "MoOCl(NH2) → MoOCl + NH2", "eV": {"ωB97M-V": 3.73, "PBE0-D3(BJ)": 3.65, "r²SCAN-D4": 3.62, "B2GP-PLYP-D3(BJ)": 3.74, "CCSD(T)": 3.68}, "agreement": "They agree on its sign, and span 0.12 eV (3% of ωB97M-V's).", "of_which_eV": {"zero-point": -0.16, "spin–orbit": 0.0}}, {"dissociative ionisation": "e⁻ + MoOCl(NH2) → MoOCl⁺ + NH2 + 2 e⁻", "eV": {"ωB97M-V": 11.99, "PBE0-D3(BJ)": 11.98, "r²SCAN-D4": 11.99, "B2GP-PLYP-D3(BJ)": 11.95, "CCSD(T)": 12.03}, "agreement": "They agree on its sign, and span 0.08 eV (1% of ωB97M-V's).", "of_which_eV": {"zero-point": -0.15, "spin–orbit": 0.0}, "dissociation_energy_of_MoOCl(NH2)⁺_into_these_in_ωB97M-V_eV": 3.83}, {"dissociative ionisation": "e⁻ + MoOCl(NH2) → MoOCl + NH2⁺ + 2 e⁻", "eV": {"ωB97M-V": 14.83, "PBE0-D3(BJ)": 14.74, "r²SCAN-D4": 14.7, "B2GP-PLYP-D3(BJ)": 14.82, "CCSD(T)": 14.81}, "agreement": "They agree on its sign, and span 0.13 eV (1% of ωB97M-V's).", "of_which_eV": {"zero-point": -0.23, "spin–orbit": 0.0}, "dissociation_energy_of_MoOCl(NH2)⁺_into_these_in_ωB97M-V_eV": 6.67}, {"dissociative attachment": "e⁻ + MoOCl(NH2) → MoOCl⁻ + NH2", "eV": {"ωB97M-V": 2.2, "PBE0-D3(BJ)": 2.36, "r²SCAN-D4": 2.36, "B2GP-PLYP-D3(BJ)": 2.29, "CCSD(T)": 2.17}, "agreement": "They agree on its sign, and span 0.19 eV (9% of ωB97M-V's).", "of_which_eV": {"zero-point": -0.17, "spin–orbit": -0.01}, "dissociation_energy_of_MoOCl(NH2)⁻_into_these_in_ωB97M-V_eV": 3.77}, {"dissociative attachment": "e⁻ + MoOCl(NH2) → MoOCl + NH2⁻", "eV": {"ωB97M-V": 3.06, "PBE0-D3(BJ)": 3.11, "r²SCAN-D4": 3.09, "B2GP-PLYP-D3(BJ)": 3.1, "CCSD(T)": 2.96}, "agreement": "They agree on its sign, and span 0.15 eV (5% of ωB97M-V's).", "of_which_eV": {"zero-point": -0.18, "spin–orbit": 0.0}, "dissociation_energy_of_MoOCl(NH2)⁻_into_these_in_ωB97M-V_eV": 4.63}, {"ion pair": "e⁻ + MoOCl(NH2) → MoOCl⁺ + NH2⁻ + e⁻", "eV": {"ωB97M-V": 11.32, "PBE0-D3(BJ)": 11.43, "r²SCAN-D4": 11.46, "B2GP-PLYP-D3(BJ)": 11.31, "CCSD(T)": 11.3}, "agreement": "They agree on its sign, and span 0.16 eV (1% of ωB97M-V's).", "of_which_eV": {"zero-point": -0.16, "spin–orbit": 0.0}}]}], "notes": ["In ωB97M-V the lowest dissociative ionisation here is e⁻ + MoOCl(NH2) → MoOCl⁺ + NH2 + 2 e⁻, at 11.99 eV. It's the lowest in the other methods too.", "In ωB97M-V the lowest dissociative attachment here is e⁻ + MoOCl(NH2) → MoO(NH2) + Cl⁻, at 0.87 eV. It's the lowest in the other methods too."]}, "structures": [{"species": "MoOCl(NH2)", "spin": "triplet", "⟨S²⟩_in_ωB97M-V": 2.01, "spins_relaxed": ["singlet", "triplet"], "electronic_energies_of_other_low_spins_over_this_one_eV": {"singlet": {"ωB97M-V": 0.1, "PBE0-D3(BJ)": 0.17, "r²SCAN-D4": 0.09, "B2GP-PLYP-D3(BJ)": 0.13, "note": "This is a mixture of spins (⟨S²⟩ is 0.53 in ωB97M-V), so the pure singlet's gap may differ much."}}, "starts_relaxed": {"by the learned potential": 50, "by DFT": 10}, "in_ωB97X-D3(BJ)": {"parts": [{"part": "Mo", "count": 1, "Hirshfeld_charge_e": 0.73, "Hirshfeld_spin": 1.82}, {"part": "O", "count": 1, "distances_Å": {"Mo–O": 1.652}, "Hirshfeld_charge_e": -0.34, "Hirshfeld_spin": -0.03}, {"part": "Cl", "count": 1, "distances_Å": {"Mo–Cl": 2.292}, "Hirshfeld_charge_e": -0.27, "Hirshfeld_spin": 0.1}, {"part": "NH2", "count": 1, "distances_Å": {"Mo–N": 1.948}, "Hirshfeld_charge_e": -0.12, "Hirshfeld_spin": 0.1}], "angles_degrees": {"Cl–Mo–N": [116], "Cl–Mo–O": [120], "N–Mo–O": [123]}, "zero_point_energy_eV": 0.786, "harmonic_wavenumbers_cm⁻¹": "97 129 165 262 408 469 591 686 1085 1556 3569 3667", "atoms_Å": "Mo 0.000 0.000 0.000; O -1.304 0.812 -0.608; Cl 0.194 -0.365 2.254; N 1.600 -0.355 -1.054; H 1.882 0.128 -1.894; H 2.226 -1.129 -0.869"}}, {"species": "MoOCl(NH2)⁺", "spin": "doublet", "⟨S²⟩_in_ωB97M-V": 0.76, "spins_relaxed": ["doublet", "quartet"], "starts_relaxed": {"by the learned potential": 28, "by DFT": 9}, "in_ωB97X-D3(BJ)": {"parts": [{"part": "Mo", "count": 1, "Hirshfeld_charge_e": 1.04, "Hirshfeld_spin": 0.97}, {"part": "O", "count": 1, "distances_Å": {"Mo–O": 1.624}, "Hirshfeld_charge_e": -0.19, "Hirshfeld_spin": -0.01}, {"part": "Cl", "count": 1, "distances_Å": {"Mo–Cl": 2.19}, "Hirshfeld_charge_e": -0.01, "Hirshfeld_spin": 0.04}, {"part": "NH2", "count": 1, "distances_Å": {"Mo–N": 1.868}, "Hirshfeld_charge_e": 0.16, "Hirshfeld_spin": 0.0}], "angles_degrees": {"Cl–Mo–N": [121], "Cl–Mo–O": [118], "N–Mo–O": [111]}, "zero_point_energy_eV": 0.837, "harmonic_wavenumbers_cm⁻¹": "86 156 266 482 525 657 771 796 1156 1553 3482 3572", "atoms_Å": "Mo 0.000 0.000 0.000; O -1.176 0.806 -0.777; Cl -0.511 -1.053 1.851; N 1.242 -0.719 -1.196; H 1.913 -1.457 -0.986; H 1.218 -0.534 -2.199"}}, {"species": "MoOCl(NH2)⁻", "spin": "doublet", "⟨S²⟩_in_ωB97M-V": 0.76, "spins_relaxed": ["doublet", "quartet"], "electronic_energies_of_other_low_spins_over_this_one_eV": {"quartet": {"ωB97M-V": 0.3, "PBE0-D3(BJ)": 0.13, "r²SCAN-D4": 0.14, "B2GP-PLYP-D3(BJ)": 0.37}}, "starts_relaxed": {"by the learned potential": 48, "by DFT": 16}, "in_ωB97X-D3(BJ)": {"parts": [{"part": "Mo", "count": 1, "Hirshfeld_charge_e": 0.21, "Hirshfeld_spin": 0.94}, {"part": "O", "count": 1, "distances_Å": {"Mo–O": 1.679}, "Hirshfeld_charge_e": -0.47, "Hirshfeld_spin": -0.03}, {"part": "Cl", "count": 1, "distances_Å": {"Mo–Cl": 2.356}, "Hirshfeld_charge_e": -0.41, "Hirshfeld_spin": 0.05}, {"part": "NH2", "count": 1, "distances_Å": {"Mo–N": 2.001}, "Hirshfeld_charge_e": -0.32, "Hirshfeld_spin": 0.04}], "angles_degrees": {"Cl–Mo–N": [120], "Cl–Mo–O": [121], "N–Mo–O": [119]}, "zero_point_energy_eV": 0.755, "harmonic_wavenumbers_cm⁻¹": "128 137 210 218 269 347 514 601 1018 1521 3562 3647", "atoms_Å": "Mo 0.000 0.000 0.000; O -1.417 0.423 -0.796; Cl 0.081 -0.127 2.351; N 1.632 -0.399 -1.087; H 2.209 0.323 -1.495; H 1.761 -1.270 -1.583"}}], "notes_on_the_results": {"doubts": ["CCSD(T) is unsure, since its triples move it by 0.79 eV for e⁻ + MoOCl(NH2) → MoCl(NH2)⁻ + O (and over 0.6 eV for 2 more thresholds).", "The singlet of MoOCl(NH2) lies too close to its triplet to be sure of its spin.", "The quartet of MoCl(NH2)⁻ lies too close to its sextet to be sure of its spin.", "In the reference determinant of B2GP-PLYP-D3(BJ), MoO(NH2)⁻ is a mixture of spins (⟨S²⟩ is 2.26, against 2.00 for a pure triplet), which makes B2GP-PLYP-D3(BJ) less sure.", "The methods disagree on the spin of MoOCl⁻: the quintet is lower in PBE0-D3(BJ) and r²SCAN-D4, by up to 0.12 eV. The relaxed MoOCl⁻ is taken as the triplet in every method.", "In the reference determinant of B2GP-PLYP-D3(BJ), MoOCl(NH2)⁺ at the neutral's structure is a mixture of spins (⟨S²⟩ is 1.21, against 0.75 for a pure doublet), which makes B2GP-PLYP-D3(BJ) less sure."]}, "run_times": ["search over shapes, conformers and spins, with the learned potential OrbMol-v2, 3 runs (5 to 6 atoms): 16 to 29 s each on 4 vCPUs (AMD EPYC).", "ωB97X-D3(BJ) relaxations of a neutral species, with its vibrations, and its single points in four functionals and with spin–orbit coupling, and its ions at that structure, its Hartree–Fock orbitals and its dipole in small fields, in PySCF, 7 runs (1 to 6 atoms): 20 to 970 s each on 4 vCPUs (AMD EPYC, Intel Xeon).", "CCSD(T) in a quadruple-zeta basis, in PySCF, 6 runs (6 atoms): 414 to 758 s each on 16 vCPUs (AMD EPYC, Intel Xeon).", "search over the ions' shapes, conformers and spins, with the learned potential OrbMol-v2, 5 runs (3 to 6 atoms): 16 to 35 s each on 4 vCPUs (AMD EPYC, Intel Xeon).", "ωB97X-D3(BJ) relaxations of a cation, with its vibrations, and its single points in four functionals and with spin–orbit coupling, in PySCF, 7 runs (1 to 6 atoms): 7 to 605 s each on 4 vCPUs (AMD EPYC, Intel Xeon).", "ωB97X-D3(BJ) relaxations of an anion, with its vibrations, and its single points in four functionals and with spin–orbit coupling, in PySCF, 7 runs (1 to 6 atoms): 10 to 1,396 s each on 4 vCPUs (AMD EPYC).", "CCSD(T) in a quadruple-zeta basis, in PySCF, 18 runs (3 to 5 atoms): 132 to 625 s each on 8 vCPUs (AMD EPYC, Intel Xeon).", "CCSD(T) in a quadruple-zeta basis, in PySCF, 9 runs (1 to 3 atoms): 5 to 10 s each on 4 vCPUs (AMD EPYC)."]}